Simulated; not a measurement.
{"formula": "Fe2Se3S", "space_group": "Pm", "property": "effective masses", "method": {"name": "r²SCAN without spin–orbit coupling or phonons, as the bare bands' conductivity masses, averaged over each edge's carriers at 300 K", "program": "The DFT code and BoltzTraP2 26.3.1", "known_error": "We have no test on the edges of a gap that may lie between d levels, whose masses depend strongly on the functional."}, "notes": ["A carrier's mass is the harmonic mean over directions.", "The distance to the next band is the least at one k-point, among the states within 0.1 eV of the edge.", "Coordinates of k are in the reciprocal axes of the conventional cell."], "caution": "Some of these results are doubtful; see the notes after them.", "structure": {"cell": {"a": 4.704, "b": 3.534, "c": 5.674, "beta": 91.01}, "sites": [["Fe", "1a", 0, 0, 0], ["Fe", "1b", 0.4848, 0.5, 0.4875], ["Se", "1a", 0.2013, 0, 0.6242], ["Se", "1a", 0.7759, 0, 0.3632], ["Se", "1b", 0.6998, 0.5, 0.869], ["S", "1b", 0.2789, 0.5, 0.1254]], "relaxed_in": "r²SCAN", "starting_structure": "a calculated one from the Open Quantum Materials Database"}, "values": {"electron_mass_mₑ": 2.0, "electron_masses_by_direction_mₑ": {"along [101]": 1.1, "along b": 2.7, "at 10° from [10−1]": 5.1}, "electron_density_of_states_mass_mₑ": 2.6, "effective_density_of_conduction_states_at_300_K_per_cm3": 1.1e+20, "conduction_bottom_at": "zone-boundary point k = (0, 0.5, 0.5)", "distance_to_the_next_conduction_band_eV": 0.02, "hole_mass_mₑ": 0.91, "hole_masses_by_direction_mₑ": {"at 12° from a": 0.6, "along b": 1.1, "at 12° from the normal to the ab plane": 1.3}, "hole_density_of_states_mass_mₑ": 1.4, "effective_density_of_valence_states_at_300_K_per_cm3": 4.1e+19, "valence_top_at": "near k = (0.38, 0, −0.05)", "distance_to_the_next_valence_band_eV": 0.21}, "ground_state": {"method": "r²SCAN", "program": "dft", "energy_above_hull_meV_per_atom": 38, "magnetic_order": "none"}, "notes_on_the_results": {"notes": ["HSE06 puts the conduction bottom near k = (0.01, 0, 0.4), so the electrons' masses may differ from these.", "The gap of these bands, 0.82 eV, is well under HSE06's with spin–orbit coupling, 1.60, but HSE06 can overstate the gaps of such compounds, so either may be the nearer.", "The remaining notes are on the crystal's structure and ground state.", "At its size, the gap in r²SCAN is typically 20 to 40% too narrow, by our tests, and can be under half the real one."]}, "run_times": {"this_property": ["r²SCAN single point with band energies, 6 runs (6 atoms, 240 k-points): from 11 s (bands at 1 k-point) to 30 s (bands at 256 k-points) on 4 vCPUs (AMD EPYC), summing to 2.3 min.", "BoltzTraP2, band interpolation and Boltzmann transport (6 atoms, 4 bands, 664 irreducible k-points): 10 s on 4 vCPUs (Intel Xeon).", "Together these used 9.8 vCPU-minutes."]}}